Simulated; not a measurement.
{"formula": "BeAl2O4", "space_group": "Pnma", "property": "the elastic constants, and the bulk, shear and Young's moduli", "method": {"name": "small strains, starting from the crystal as relaxed in revTPSS", "program": "VASP 6.6.1", "run_in": "revTPSS", "as_run": ["VASP strained the relaxed crystal, in revTPSS."], "in_general": "The cell is strained slightly along each independent direction, its atoms are relaxed, and the elastic constants are read from the stresses, in the ground state's own method and magnetic order. The moduli are Hill's means for a dense polycrystal at 0 K. They say how a perfect crystal gives at first, and nothing of when it yields or breaks. Our DFT code, VASP or ABINIT gives the forces and stresses, and our own scripts fit the constants to them. Outside our DFT code they also relax the atoms, and they correct VASP's stress for its cutoff."}, "notes": ["VASP strained the relaxed crystal, in revTPSS."], "values": {"bulk_modulus_in_GPa": 222, "shear_modulus_in_GPa": 152, "Young's_modulus_in_GPa": 372}, "structure": {"cell": {"a": 9.443, "b": 5.498, "c": 4.446}, "sites": [["Be", "4c", 0.0925, 0.25, 0.4332], ["Al", "4a", 0, 0, 0], ["Al", "4c", 0.2726, 0.25, 0.9946], ["O", "4c", 0.0903, 0.25, 0.787], ["O", "4c", 0.433, 0.25, 0.2411], ["O", "8d", 0.1635, 0.0154, 0.2562]], "relaxed_in": "revTPSS", "starting_structure": "a measured one from the Crystallography Open Database"}, "notes_on_the_results": {"notes": ["Elastic constants in GPa (atoms relaxed under strains of about 1%, x along a and y in the plane of a and b): C₁₁ = 418, C₁₂ = 120, C₁₃ = 105, C₂₂ = 441, C₂₃ = 99.2, C₃₃ = 499, C₄₄ = 139, C₅₅ = 145, C₆₆ = 140.", "A polycrystal, by Hill's mean: bulk modulus 222 GPa, shear modulus 152 GPa, Young's modulus 372 GPa, Poisson's ratio 0.22."]}, "run_times": {"this_calculation": ["The learned potential PET-OMat, finite-difference Hessian to precondition DFT's relaxation, 6 runs (28 atoms): 21 to 25 s each on 4 vCPUs (AMD EPYC), summing to 2.2 min.", "VASP, revTPSS relaxation in a fixed cell for the elastic constants, 6 runs (28 atoms, 80 k-points, 3 steps): 4.0 to 5.0 min each on 16 vCPUs, summing to 26 min.", "Together these used 7.0 vCPU-hours."]}}